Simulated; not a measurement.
{"series": "Capture at the (-2/-3) level of C_Si in β-Si₃N₄, alone and with a neighbouring defect", "what_changes": "the neighbour", "about": "These values are gathered from the members' own records, and the series may have further members that aren't given here. A pair of members is compared in the methods that have both. The methods disagree on it if two put it in opposite orders, each by more than any stated margin, and it's otherwise too close to tell if one is within that margin. Signs are counted likewise. A percentage is null where the mean size is within the margin. Agreement between methods doesn't show that they're right.", "quantities": [{"quantity": "the level above the valence band, in eV", "methods_and_checks": ["DFT, in supercells of 120 to 224 sites, with the screened hybrid HSE06, r²SCAN with 1/ε∞ of exact exchange (DD-r²SCAN), the middle-range hybrid HISS and plain r²SCAN. Each has its own band edges and its own curves, along the line between the two charges' minima. A small v is a vacancy. HSE06's levels passed their lab check, missing 55 measured ones, mostly in Si, Ge and GaN, by 0.13 eV on average (10% of the gap), while HISS's and r²SCAN's failed it. HSE06's differences within a host missed by 0.14 eV, nearly their own mean size, its only three in oxides were about 0.4 eV too shallow, and no gate oxide or silicon nitride was checked."], "members": [{"member": "C_Si", "note": "-3 is never the stable charge. Its own record has further notes.", "HSE06": 5.38, "DD-r²SCAN": 5.8, "HISS": 5.88, "r²SCAN": 4.62}, {"member": "C_Si–v_Si", "note": "-3 is never the stable charge. Its own record has further notes.", "HSE06": 3.65, "DD-r²SCAN": 3.97, "HISS": 4.18, "r²SCAN": 2.69}, {"member": "B_Si–C_Si", "note": "Its own record has further notes.", "HSE06": 4.77, "DD-r²SCAN": 5.35, "HISS": 5.26, "r²SCAN": 4.23}, {"member": "C_N–C_Si", "note": "It lies on site 2 of N's 2 kinds (3 Si at a mean 1.74 Å in the crystal). -2 is never the stable charge. Its own record has further notes. In C_N–C_Si(-3), C has left its site.", "HSE06": 4.57, "DD-r²SCAN": 5.21, "HISS": 5.24, "r²SCAN": 3.94}, {"member": "C_Si–O_N", "note": "It lies on site 2 of N's 2 kinds (3 Si at a mean 1.74 Å in the crystal). Its own record has further notes. In C_Si–O_N(-3), C has left its site.", "HSE06": 5.0, "DD-r²SCAN": 5.7, "HISS": 5.65, "r²SCAN": 4.41}, {"member": "C_Si–O_i", "note": "-3 is never the stable charge. Its own record has further notes. In C_Si–O_i(-2), C has left its site. In C_Si–O_i(-3), C has left its site.", "HSE06": 5.58, "DD-r²SCAN": 6.14, "HISS": 6.18, "r²SCAN": 4.88}, {"member": "Al_Si–C_Si", "note": "Its own record has further notes.", "HSE06": 4.66, "DD-r²SCAN": 5.34, "HISS": 5.29, "r²SCAN": 4.1}, {"member": "C_Si–P_Si", "note": "-2 is never the stable charge. Its own record has further notes. In C_Si–P_Si(-3), C has left its site.", "HSE06": 4.49, "DD-r²SCAN": 5.19, "HISS": 5.16, "r²SCAN": 3.91}, {"member": "C_Si–Hf_Si", "note": "Its own record has further notes. In C_Si–Hf_Si(-2), C has left its site. In C_Si–Hf_Si(-3), C has left its site.", "HSE06": 4.68, "DD-r²SCAN": 5.19, "HISS": 5.21, "r²SCAN": 3.99}], "agreement": {"margin": 0.03, "all methods": {"on_each_member's_sign": {"agree": 9, "disagree": 0}, "on_each_pair's_order": {"agree": 30, "disagree": 0, "too_close_to_tell": 6}}, "DD-r²SCAN against HSE06": {"on_each_member's_sign": {"agree": 9, "disagree": 0}, "on_each_pair's_order": {"agree": 31, "disagree": 0, "too_close_to_tell": 5}, "mean_difference": 0.568, "mean_absolute_difference_as_percent_of_the_mean_size": 11.9, "mean_absolute_difference_in_changes_between_members_as_percent_of_their_mean_size": 24.5}, "HISS against HSE06": {"on_each_member's_sign": {"agree": 9, "disagree": 0}, "on_each_pair's_order": {"agree": 32, "disagree": 0, "too_close_to_tell": 4}, "mean_difference": 0.586, "mean_absolute_difference_as_percent_of_the_mean_size": 12.3, "mean_absolute_difference_in_changes_between_members_as_percent_of_their_mean_size": 13.8}, "r²SCAN against HSE06": {"on_each_member's_sign": {"agree": 9, "disagree": 0}, "on_each_pair's_order": {"agree": 34, "disagree": 0, "too_close_to_tell": 2}, "mean_difference": -0.668, "mean_absolute_difference_as_percent_of_the_mean_size": 14.0, "mean_absolute_difference_in_changes_between_members_as_percent_of_their_mean_size": 23.1}}}, {"quantity": "the mean of the two charges' relaxation energies, in eV", "methods_and_checks": ["DFT, in supercells of 120 to 224 sites, with the screened hybrid HSE06, r²SCAN with 1/ε∞ of exact exchange (DD-r²SCAN), the middle-range hybrid HISS and plain r²SCAN. Each has its own band edges and its own curves, along the line between the two charges' minima. A small v is a vacancy. These missed their lab check: 20 in HSE06, mostly in GaN, were too large by 0.17 eV on average (53% of their mean), as an offset and not a factor, though changes within a host were good to 28%."], "members": [{"member": "C_Si", "note": "-3 is never the stable charge. Its own record has further notes. HSE06's, DD-r²SCAN's, HISS's and r²SCAN's rest on an extended curve.", "HSE06": 2.29}, {"member": "C_Si–v_Si", "note": "-3 is never the stable charge. Its own record has further notes.", "HSE06": 2.63, "DD-r²SCAN": 2.81, "HISS": 3.02}, {"member": "B_Si–C_Si", "note": "Its own record has further notes.", "HSE06": 2.23, "DD-r²SCAN": 2.42, "r²SCAN": 2.15}, {"member": "C_N–C_Si", "note": "It lies on site 2 of N's 2 kinds (3 Si at a mean 1.74 Å in the crystal). -2 is never the stable charge. Its own record has further notes. In C_N–C_Si(-3), C has left its site.", "HSE06": 2.34, "DD-r²SCAN": 2.55, "HISS": 2.64, "r²SCAN": 2.23}, {"member": "C_Si–O_N", "note": "It lies on site 2 of N's 2 kinds (3 Si at a mean 1.74 Å in the crystal). Its own record has further notes. In C_Si–O_N(-3), C has left its site.", "HSE06": 1.98, "DD-r²SCAN": 2.14, "HISS": 2.17, "r²SCAN": 1.93}, {"member": "C_Si–O_i", "note": "-3 is never the stable charge. Its own record has further notes. In C_Si–O_i(-2), C has left its site. In C_Si–O_i(-3), C has left its site.", "HSE06": 1.3, "DD-r²SCAN": 1.4, "HISS": 1.39, "r²SCAN": 1.25}, {"member": "Al_Si–C_Si", "note": "Its own record has further notes.", "HSE06": 1.83, "DD-r²SCAN": 2.02, "HISS": 2.03}, {"member": "C_Si–P_Si", "note": "-2 is never the stable charge. Its own record has further notes. In C_Si–P_Si(-3), C has left its site.", "HSE06": 1.78, "DD-r²SCAN": 1.9, "HISS": 1.92, "r²SCAN": 1.73}, {"member": "C_Si–Hf_Si", "note": "Its own record has further notes. In C_Si–Hf_Si(-2), C has left its site. In C_Si–Hf_Si(-3), C has left its site.", "HSE06": 0.87, "DD-r²SCAN": 0.94, "HISS": 0.96, "r²SCAN": 0.83}]}, {"quantity": "the classical barrier to capturing an electron, in eV, where the level is in the gap and the curves give one under 2.5", "methods_and_checks": ["DFT, in supercells of 120 to 224 sites, with the screened hybrid HSE06, r²SCAN with 1/ε∞ of exact exchange (DD-r²SCAN), the middle-range hybrid HISS and plain r²SCAN. Each has its own band edges and its own curves, along the line between the two charges' minima. A small v is a vacancy. These missed their lab check: half of 16 in HSE06 were 0.12 to 2.3 eV where the measured activation energy is under 0.09, so a high one doesn't show that the real capture is slow."], "members": [{"member": "C_Si", "note": "-3 is never the stable charge. Its own record has further notes. DD-r²SCAN's rests on an extended curve."}, {"member": "C_Si–v_Si", "note": "-3 is never the stable charge. Its own record has further notes. HSE06's, DD-r²SCAN's, HISS's and r²SCAN's rest on an extended curve.", "DD-r²SCAN": 0.02, "r²SCAN": 0.08}, {"member": "B_Si–C_Si", "note": "Its own record has further notes."}, {"member": "C_N–C_Si", "note": "It lies on site 2 of N's 2 kinds (3 Si at a mean 1.74 Å in the crystal). -2 is never the stable charge. Its own record has further notes. In C_N–C_Si(-3), C has left its site. HSE06's and r²SCAN's rest on an extended curve."}, {"member": "C_Si–O_N", "note": "It lies on site 2 of N's 2 kinds (3 Si at a mean 1.74 Å in the crystal). Its own record has further notes. In C_Si–O_N(-3), C has left its site."}, {"member": "C_Si–O_i", "note": "-3 is never the stable charge. Its own record has further notes. In C_Si–O_i(-2), C has left its site. In C_Si–O_i(-3), C has left its site.", "DD-r²SCAN": 0.02}, {"member": "Al_Si–C_Si", "note": "Its own record has further notes.", "DD-r²SCAN": 0.04, "HISS": 0.09}, {"member": "C_Si–P_Si", "note": "-2 is never the stable charge. Its own record has further notes. In C_Si–P_Si(-3), C has left its site.", "HSE06": 0.08, "DD-r²SCAN": 0.0, "HISS": 0.03}, {"member": "C_Si–Hf_Si", "note": "Its own record has further notes. In C_Si–Hf_Si(-2), C has left its site. In C_Si–Hf_Si(-3), C has left its site. DD-r²SCAN's rests on an extended curve.", "HSE06": 0.02, "HISS": 0.08, "r²SCAN": 0.02}]}, {"quantity": "the classical barrier to capturing a hole, in eV, where the level is in the gap and the curves give one under 2.5", "methods_and_checks": ["DFT, in supercells of 120 to 224 sites, with the screened hybrid HSE06, r²SCAN with 1/ε∞ of exact exchange (DD-r²SCAN), the middle-range hybrid HISS and plain r²SCAN. Each has its own band edges and its own curves, along the line between the two charges' minima. A small v is a vacancy. These missed their lab check: half of 16 in HSE06 were 0.12 to 2.3 eV where the measured activation energy is under 0.09, so a high one doesn't show that the real capture is slow."], "members": [{"member": "C_Si", "note": "-3 is never the stable charge. Its own record has further notes. HSE06's is not found, as the level stops moving."}, {"member": "C_Si–v_Si", "note": "-3 is never the stable charge. Its own record has further notes. HSE06's is not found, as the level stops moving."}, {"member": "B_Si–C_Si", "note": "Its own record has further notes. HSE06's is 1.6 to over 2.5, by where the extension begins. HISS's and r²SCAN's rest on an extended curve. In HSE06 the range of the hole's barrier includes an extension from a point at which two orbitals seem to mix, which tends to be too high."}, {"member": "C_N–C_Si", "note": "It lies on site 2 of N's 2 kinds (3 Si at a mean 1.74 Å in the crystal). -2 is never the stable charge. Its own record has further notes. In C_N–C_Si(-3), C has left its site. HSE06's and r²SCAN's rest on an extended curve."}, {"member": "C_Si–O_N", "note": "It lies on site 2 of N's 2 kinds (3 Si at a mean 1.74 Å in the crystal). Its own record has further notes. In C_Si–O_N(-3), C has left its site. HSE06's rests on an extended curve."}, {"member": "C_Si–O_i", "note": "-3 is never the stable charge. Its own record has further notes. In C_Si–O_i(-2), C has left its site. In C_Si–O_i(-3), C has left its site. HSE06's is over 2.5. r²SCAN's rests on an extended curve."}, {"member": "Al_Si–C_Si", "note": "Its own record has further notes. HSE06's rests on an extended curve."}, {"member": "C_Si–P_Si", "note": "-2 is never the stable charge. Its own record has further notes. In C_Si–P_Si(-3), C has left its site. HSE06's and DD-r²SCAN's rest on an extended curve."}, {"member": "C_Si–Hf_Si", "note": "Its own record has further notes. In C_Si–Hf_Si(-2), C has left its site. In C_Si–Hf_Si(-3), C has left its site. HSE06's is over 2.5."}]}]}